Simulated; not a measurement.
{"formula": "BaMgBiI", "space_group": "R-3m", "property": "spin–orbit splittings at the band edges", "method": {"name": "r²SCAN with spin–orbit coupling", "program": "dft", "known_error": "In our tests on 11 semiconductors with no atom heavier than tellurium, r²SCAN's split-off energies were typically 5% under the measured ones (in Carrier and Wei, arXiv:cond-mat/0403409), while its gaps are usually too narrow, and its spin splittings have had only one test against measurement (Sakano et al., arXiv:1205.3005)."}, "notes": ["The bands, and so the gap, were made self-consistent with spin–orbit coupling, with no atom moved.", "The crystal has an inversion, which with time reversal keeps every level twofold, so no band's spins are split.", "Coordinates of k are in the reciprocal axes of the conventional cell.", "The remaining notes are on the crystal's structure and ground state.", "Without spin–orbit coupling, the gap in r²SCAN+rVV10 of a compound of Pb, Bi or Po can be far wider than the real one, as it is in PbTe and Bi₂Te₃.", "With spin–orbit coupling a gap in r²SCAN+rVV10 is usually too narrow, so it needn't be nearer the real one than the gap without."], "structure": {"cell": {"a": 4.913, "c": 45.726}, "sites": [["Ba", "6c", 0, 0, 0.09], ["Mg", "6c", 0, 0, 0.3113], ["Bi", "6c", 0, 0, 0.3757], ["I", "6c", 0, 0, 0.2019]], "relaxed_in": "r²SCAN+rVV10", "starting_structure": "a calculated one from the Alexandria database"}, "values": {"r²SCAN_gap_without_the_coupling_eV": 1.57, "r²SCAN_gap_with_the_coupling_eV": 1.04, "valence_top_at": "Γ", "conduction_bottom_at": "zone-boundary point k = (0, 0.5, 1)", "valence_spin_splitting_meV": 0, "valence_spin_splitting_coefficient_α_eV_Å": 0, "conduction_spin_splitting_meV": 0, "conduction_spin_splitting_coefficient_α_eV_Å": 0}, "ground_state": {"method": "r²SCAN+rVV10", "program": "dft", "energy_above_hull_meV_per_atom": 46, "magnetic_order": "none"}, "notes_on_the_results": {"notes": ["Without the coupling, neither edge is a threefold level that lies clear of the other bands, so no split-off energy is given."]}, "run_times": {"this_property": ["r²SCAN single point, 2 runs (8 atoms): 7 s (49 k-points) and 12 s (128 k-points) on 4 vCPUs (Intel Xeon).", "r²SCAN single point with band energies, 2 runs (8 atoms, 49 k-points): 9 s (bands at 14 k-points) and 15 s (bands at 35 k-points) on 4 vCPUs (Intel Xeon).", "r²SCAN+SOC single point with band energies (8 atoms, 49 k-points, with a search for the band edges over many further k-points): 23 s on 16 vCPUs (Intel Xeon).", "Together these used 9.0 vCPU-minutes."]}}